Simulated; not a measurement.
{"material": "amorphous Sr₀.₆Zr₀.₄O₁.₀₂N₀.₂₅ on GaN", "family": "amorphous insulators on GaN and silicon carbide", "design": {"channel": "GaN", "host": "Sr", "guest": "Zr", "share": 0.4, "nitrogen": 0.2}, "what": "one cell of amorphous Sr₀.₆Zr₀.₄O₁.₀₂N₀.₂₅", "formula": "Sr27Zr18N12O45", "method": "Quenched from the melt with the learned potential PET-MAD, which also gave the vibrations, and relaxed with its cell in r²SCAN (our DFT code). The gap with vibrations is from one snapshot, so its difference from the gap at rest is noisy. A gap is at Γ. It passes over one filled level for every 20 anions, and up to as many empty ones that are spread over fewer than ten atoms. The optical permittivity is from r²SCAN in VASP.", "check_against_measurements": {"summary": "Barriers for holes were compared with 18 photoemission values from three groups, mostly of simple oxides on GaN. A change of insulator within one group's values was 0.63 eV off, against 1.03 eV for predicting no change, but among the metal oxides alone it was hardly better than predicting no change. Barriers for electrons failed the same check (1.6 eV off, no better than no change), and oxynitrides, the interface's own dipole and the other properties are unchecked.", "properties": {"barrier for holes": {"bar": "missed, with an error in a change of 0.63 eV, where 0.5 was allowed and predicting no change gives 1.03", "least_change_taken_as_resolved": "0.65 eV"}}, "failed": {"barrier for electrons": "an error in a change of 1.63 eV, against a bar of 0.50 and 1.60 for predicting no change"}}, "known_limit": "Against 12 measured cases on GaN and SiC, ten of this method's conduction edges were within about 0.8 eV, as often high as low. MgO's was about 3 eV too low, and that of an oxide of Al and Ti 1.5 eV too high. So a change in the barrier for electrons between insulators was no better than predicting none.", "caveats": ["By our own rule, a cell is partly crystallised if its cations' strongest Bragg peak is over half a perfect crystal's. Glassy ones have 0.15 to 0.4 of it, and some lie between.", "The hybrid's gaps of these glasses can miss those of real films by about 2 eV either way. Silica's is 9.9 eV against a measured 8.9 (Afanas'ev and Stesmans, 2000), and MgO's barriers on GaN are 2.3 eV for holes and 0.1 for electrons, against a measured 1.2 and 2.8 (Supardan and colleagues, 2019)."], "quench_ps": 13.8, "partly_crystallised": false, "density_g_cm3": 4.529, "optical_permittivity_zz": 3.873, "gap_ev": {"r2scan": 2.874, "hse06": 3.643, "dielectric_dependent_pbe0": 4.426, "dielectric_dependent_pbe0_with_vibrations": 4.397}, "cations": {"Sr": {"anions_around": 5.519, "median_bond_angstrom": 2.551}, "Zr": {"anions_around": 4.889, "median_bond_angstrom": 2.071}}, "largest_force_left_ev_angstrom": 0.257, "structure_from_learned_potential": {"lattice_angstrom": [[12.181, 0.0, 0.0], [0.0, 12.181, 0.0], [0.0, 0.0, 12.181]], "sites_fractional": [["O", 0.6236, 0.0602, 0.5422], ["O", 0.3243, 0.3176, 0.7952], ["Zr", 0.2662, 0.2202, 0.3188], ["O", 0.5793, 0.3587, 0.7267], ["Sr", 0.5165, 0.4355, 0.3227], ["Zr", 0.7554, 0.5514, 0.1743], ["N", 0.9954, 0.9238, 0.2235], ["Sr", 0.299, 0.3343, 0.0161], ["O", 0.452, 0.1357, 0.6987], ["N", 0.993, 0.1615, 0.1233], ["Sr", 0.6679, 0.4729, 0.5793], ["O", 0.8085, 0.3995, 0.1953], ["Zr", 0.9827, 0.4042, 0.6575], ["Zr", 0.439, 0.0671, 0.2203], ["N", 0.3667, 0.0932, 0.3704], ["Sr", 0.687, 0.0471, 0.3216], ["Sr", 0.0276, 0.9334, 0.7293], ["Sr", 0.2029, 0.8953, 0.3045], ["N", 0.2564, 0.9239, 0.5787], ["Sr", 0.7789, 0.2531, 0.7969], ["Zr", 0.466, 0.6638, 0.5562], ["Zr", 0.1713, 0.2457, 0.7815], ["Zr", 0.0122, 0.274, 0.9973], ["Sr", 0.1684, 0.0608, 0.0717], ["O", 0.6483, 0.6919, 0.2273], ["O", 0.5179, 0.9302, 0.2713], ["O", 0.8581, 0.318, 0.5992], ["O", 0.6692, 0.8282, 0.9105], ["N", 0.8854, 0.1103, 0.3617], ["N", 0.1572, 0.2039, 0.9416], ["Zr", 0.4728, 0.5632, 0.0486], ["N", 0.8549, 0.7837, 0.7508], ["O", 0.8422, 0.6812, 0.5199], ["Sr", 0.8283, 0.1215, 0.5584], ["N", 0.9314, 0.9383, 0.9625], ["O", 0.8119, 0.6104, 0.0305], ["O", 0.7945, 0.8726, 0.3999], ["O", 0.1305, 0.3099, 0.6197], ["O", 0.3387, 0.7435, 0.4466], ["N", 0.5825, 0.7432, 0.4586], ["Zr", 0.9354, 0.6678, 0.6595], ["Sr", 0.8065, 0.3544, 0.3821], ["Sr", 0.4883, 0.222, 0.5111], ["Sr", 0.2, 0.6668, 0.8339], ["O", 0.7153, 0.5337, 0.3757], ["O", 0.0822, 0.8043, 0.4348], ["O", 0.1136, 0.3064, 0.3526], ["Zr", 0.2109, 0.776, 0.5578], ["O", 0.3532, 0.3298, 0.4001], ["Sr", 0.3268, 0.9842, 0.7536], ["Sr", 0.4324, 0.5034, 0.7721], ["O", 0.0232, 0.3353, 0.8117], ["O", 0.983, 0.9962, 0.5442], ["O", 0.5635, 0.1689, 0.2108], ["Zr", 0.4918, 0.2584, 0.8179], ["O", 0.0812, 0.6477, 0.9824], ["O", 0.8682, 0.6589, 0.2544], ["O", 0.3094, 0.1939, 0.1658], ["Sr", 0.9527, 0.5074, 0.9377], ["Sr", 0.1538, 0.0966, 0.5344], ["O", 0.8484, 0.3058, 0.9621], ["O", 0.0432, 0.5258, 0.5541], ["O", 0.2961, 0.8343, 0.8891], ["Sr", 0.4527, 0.9312, 0.4804], ["O", 0.6131, 0.1508, 0.8488], ["O", 0.161, 0.0917, 0.7299], ["Zr", 0.0121, 0.1836, 0.2866], ["O", 0.0857, 0.4033, 0.0574], ["Sr", 0.2223, 0.4337, 0.4998], ["Zr", 0.9028, 0.013, 0.1119], ["O", 0.5755, 0.6443, 0.6815], ["Zr", 0.9449, 0.9357, 0.3874], ["O", 0.1398, 0.0891, 0.3256], ["O", 0.0891, 0.7434, 0.6817], ["O", 0.5214, 0.9046, 0.6961], ["Zr", 0.8024, 0.906, 0.8559], ["Sr", 0.6655, 0.2912, 0.078], ["O", 0.4606, 0.51, 0.517], ["N", 0.7711, 0.0234, 0.7353], ["Sr", 0.1961, 0.562, 0.1185], ["O", 0.228, 0.7531, 0.1718], ["Sr", 0.9603, 0.7535, 0.0884], ["O", 0.3259, 0.5375, 0.9593], ["O", 0.6036, 0.4831, 0.1299], ["O", 0.3366, 0.9657, 0.1182], ["O", 0.4908, 0.327, 0.9652], ["O", 0.5473, 0.5818, 0.9025], ["Sr", 0.632, 0.8449, 0.106], ["Sr", 0.7258, 0.6319, 0.8496], ["Zr", 0.6015, 0.0451, 0.7081], ["Sr", 0.4942, 0.765, 0.8378], ["O", 0.7455, 0.0019, 0.1401], ["Sr", 0.4498, 0.7189, 0.2789], ["Zr", 0.3203, 0.8161, 0.0523], ["O", 0.385, 0.5346, 0.1953], ["N", 0.8912, 0.5275, 0.7376], ["O", 0.3268, 0.6734, 0.6663], ["Zr", 0.7227, 0.7018, 0.3753], ["Sr", 0.7145, 0.8314, 0.5988], ["O", 0.6359, 0.3196, 0.4474], ["Sr", 0.9935, 0.6337, 0.3933], ["N", 0.4588, 0.7355, 0.0627]]}, "structure_after_r2scan": {"lattice_angstrom": [[12.091, -0.79, -0.232], [-0.79, 12.346, 0.37], [-0.232, 0.37, 12.089]], "sites_fractional": [["O", 0.6181, 0.0603, 0.5212], ["O", 0.3703, 0.2975, 0.7984], ["Zr", 0.2423, 0.214, 0.3176], ["O", 0.616, 0.4017, 0.7605], ["Sr", 0.5088, 0.4432, 0.3302], ["Zr", 0.7487, 0.532, 0.1846], ["N", 0.9814, 0.9375, 0.2138], ["Sr", 0.3648, 0.3056, 0.0143], ["O", 0.48, 0.1471, 0.6856], ["N", 0.9854, 0.1774, 0.0927], ["Sr", 0.6768, 0.5173, 0.5609], ["O", 0.8113, 0.392, 0.2183], ["Zr", 0.0185, 0.4145, 0.6341], ["Zr", 0.404, 0.0608, 0.2403], ["N", 0.32, 0.0751, 0.3827], ["Sr", 0.6645, 0.0302, 0.3214], ["Sr", 0.0858, 0.8462, 0.8216], ["Sr", 0.1673, 0.8812, 0.3037], ["N", 0.2659, 0.8938, 0.643], ["Sr", 0.8011, 0.3209, 0.7604], ["Zr", 0.477, 0.6712, 0.5598], ["Zr", 0.1978, 0.2583, 0.7713], ["Zr", 0.0242, 0.2919, 0.9547], ["Sr", 0.1597, 0.0608, 0.0496], ["O", 0.6112, 0.7322, 0.2043], ["O", 0.482, 0.9354, 0.298], ["O", 0.9073, 0.2968, 0.5763], ["O", 0.6675, 0.8033, 0.9157], ["N", 0.8596, 0.139, 0.3169], ["N", 0.1782, 0.2297, 0.9329], ["Zr", 0.4528, 0.5839, 0.0718], ["N", 0.8719, 0.7479, 0.7728], ["O", 0.8436, 0.6767, 0.5203], ["Sr", 0.9443, 0.1147, 0.6615], ["N", 0.9325, 0.9345, 0.9602], ["O", 0.8115, 0.5952, 0.0383], ["O", 0.7884, 0.8849, 0.3681], ["O", 0.1924, 0.4105, 0.6799], ["O", 0.3438, 0.741, 0.4736], ["N", 0.591, 0.7458, 0.4529], ["Zr", 0.939, 0.6625, 0.6608], ["Sr", 0.7863, 0.304, 0.4085], ["Sr", 0.4848, 0.2088, 0.4944], ["Sr", 0.2143, 0.5746, 0.8592], ["O", 0.6886, 0.5535, 0.3494], ["O", 0.1059, 0.7858, 0.4754], ["O", 0.1316, 0.3416, 0.2772], ["Zr", 0.2229, 0.7482, 0.5955], ["O", 0.3398, 0.316, 0.4083], ["Sr", 0.3412, 0.0174, 0.7784], ["Sr", 0.4338, 0.4863, 0.7443], ["O", 0.0181, 0.284, 0.7779], ["O", 0.9632, 0.9848, 0.5246], ["O", 0.5461, 0.1637, 0.2422], ["Zr", 0.5362, 0.2542, 0.8062], ["O", 0.1257, 0.7051, 0.9652], ["O", 0.8485, 0.6718, 0.2471], ["O", 0.2983, 0.1847, 0.1718], ["Sr", 0.9384, 0.5357, 0.9252], ["Sr", 0.1624, 0.0179, 0.5324], ["O", 0.8635, 0.336, 0.945], ["O", 0.0642, 0.5053, 0.4987], ["O", 0.2353, 0.9263, 0.9332], ["Sr", 0.4407, 0.9316, 0.5043], ["O", 0.6704, 0.1692, 0.7984], ["O", 0.1628, 0.1175, 0.6966], ["Zr", 0.9903, 0.2331, 0.246], ["O", 0.0853, 0.4418, 0.9877], ["Sr", 0.2552, 0.4637, 0.475], ["Zr", 0.8932, 0.0188, 0.0929], ["O", 0.5835, 0.6541, 0.6904], ["Zr", 0.9269, 0.9975, 0.3609], ["O", 0.0849, 0.1249, 0.3388], ["O", 0.1034, 0.6862, 0.712], ["O", 0.5109, 0.9278, 0.7163], ["Zr", 0.8079, 0.8745, 0.8484], ["Sr", 0.7044, 0.2352, 0.0815], ["O", 0.4541, 0.5175, 0.525], ["N", 0.7778, 0.9821, 0.7204], ["Sr", 0.1877, 0.5157, 0.1565], ["O", 0.1635, 0.7283, 0.1928], ["Sr", 0.9589, 0.7571, 0.098], ["O", 0.3186, 0.4892, 0.0198], ["O", 0.5839, 0.4934, 0.135], ["O", 0.2923, 0.943, 0.1538], ["O", 0.5306, 0.2295, 0.9672], ["O", 0.4989, 0.5802, 0.9118], ["Sr", 0.5905, 0.8743, 0.0712], ["Sr", 0.6871, 0.6025, 0.8675], ["Zr", 0.6295, 0.0486, 0.689], ["Sr", 0.4785, 0.7603, 0.8239], ["O", 0.7304, 0.0275, 0.1085], ["Sr", 0.4231, 0.7423, 0.2868], ["Zr", 0.2523, 0.8034, 0.0529], ["O", 0.378, 0.5553, 0.2325], ["N", 0.9117, 0.5028, 0.7107], ["O", 0.3427, 0.6554, 0.6914], ["Zr", 0.7079, 0.7225, 0.3375], ["Sr", 0.7634, 0.8442, 0.5705], ["O", 0.6271, 0.3491, 0.4775], ["Sr", 0.9859, 0.6459, 0.3887], ["N", 0.3987, 0.7437, 0.0401]]}, "run_times": ["r²SCAN and HSE06 on the channel's crystal in our DFT code (4 atoms): 11 s on 16 vCPUs (Intel Xeon).", "melt, quench and vibrations of the glass with PET-MAD, 6 runs (102 atoms): 795 to 1,786 s each on 4 vCPUs (AMD EPYC, Intel Xeon).", "r²SCAN relaxation of the glass in our DFT code, 6 runs (102 atoms): 245 to 1,471 s each on 16 vCPUs (AMD EPYC, Intel Xeon).", "levels of the glass in our DFT code, once with HSE06 and twice with dielectric-dependent PBE0, 6 runs (102 atoms): 294 to 560 s each on 16 vCPUs (AMD EPYC, Intel Xeon).", "melt and quench of the insulator on the channel with PET-MAD, 10 runs (285 atoms): 606 to 1,648 s each on 16 vCPUs (AMD EPYC, Intel Xeon).", "r²SCAN relaxation of the stack in our DFT code, 10 runs (375 atoms): 519 to 2,625 s each on 16 vCPUs (AMD EPYC, Intel Xeon)."]}